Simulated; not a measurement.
{"formula": "Sr3(BO3)P", "space_group": "P6_3/mmc", "property": "lattice thermal conductivity", "of": {"temperature_K": 600}, "method": {"name": "the phonons' Boltzmann equation with three-phonon, four-phonon and isotope scattering, and wave-like tunnelling between branches, on forces from r²SCAN", "program": "The DFT code, phono3py 4.13 and FourPhonon 1.3, with our own scripts for the force constants", "known_error": "In our test of r²SCAN near 300 K on 7 crystals with such strongly damped phonons, it was typically a factor of 1.4 from the measured value, and mostly too low."}, "notes": ["The conductivity is a mean over directions, for the perfect lattice as it is at 0 K, whether or not that survives to this temperature.", "The force constants were fitted to the forces in 54 randomly displaced supercells, with Born charges found by perturbation theory with r²SCAN.", "The strongest bonds set the cubic forces' share, which says little of a loosely held atom.", "The carriers' medians are weighted by the heat that each mode carries, and that of the free path needn't be the product of the other two. These medians follow whichever modes still carry the heat, so more scattering can raise them.", "Branches are counted from the lowest at each wavevector.", "The phonons' mesh has 405 wavevectors, and a listed mode's share of the heat is that of all its equivalent wavevectors together. The modes nearest Γ also stand for the longer waves that the mesh misses, so their shares, and those of the lowest frequencies, depend on the mesh.", "Tunnelling between branches is in the conductivity, and is left out of the shares of the heat and of the medians.", "The grains' walls are taken to scatter every phonon. The values by axis within one grain have the bulk crystal's tunnelling.", "An element's sites are numbered in the order in which the structure lists them.", "Wavevectors q are in the reciprocal axes of the conventional cell.", "The remaining notes are on the crystal's structure and ground state.", "The gap in r²SCAN is typically 20 to 30% too narrow, by our tests."], "caution": "Some of these results are doubtful; see the notes after them.", "structure": {"cell": {"a": 5.262, "c": 12.742}, "sites": [["Sr", "2b", 0, 0, 0.25], ["Sr", "4f", "1/3", "2/3", 0.6009], ["B", "2c", "1/3", "2/3", 0.25], ["P", "2a", 0, 0, 0], ["O", "6h", 0.4845, 0.969, 0.25]], "relaxed_in": "r²SCAN", "starting_structure": "a measured one from the Crystallography Open Database"}, "values": {"conductivity_W_per_m_K": 1.6, "conductivity_by_axis_W_per_m_K": {"a": 1.6, "b": 1.6, "c": 1.5}, "isotopically_pure_conductivity_W_per_m_K": 1.6, "conductivity_in_100_nm_grains_W_per_m_K": 1.3, "conductivity_by_axis_within_one_100_nm_grain_W_per_m_K": {"a": 1.4, "b": 1.4, "c": 1.1}, "frequency_below_which_heat_is_carried_in_100_nm_grains_cm-1": {"50%": 60, "90%": 196}, "percent_of_heat_by_the_lowest_three_branches_in_100_nm_grains": 53, "lattice_thermal_diffusivity_mm2_per_s": 0.8, "isochoric_heat_capacity_MJ_per_m3_K": 1.97, "heat_carriers": {"median_free_path_nm": 20, "median_speed_km_per_s": 2.8, "median_lifetime_ps": 4.5, "percent_of_heat_capacity_that_carries_half_the_heat": 0.58}, "frequency_below_which_heat_is_carried_cm-1": {"50%": 52, "90%": 174}, "percent_of_heat_by_frequency_cm-1": {"0 to 25": 17, "25 to 50": 30, "50 to 75": 23, "75 to 100": 9, "100 to 125": 5, "125 to 150": 3, "150 to 175": 4, "175 to 200": 2, "200 to 225": 1, "225 to 250": 2, "over 250": 4}, "percent_of_heat_by_branch": {"1": 23, "2": 19, "3": 19, "4": 5, "5": 8, "6": 3, "7 to 48": 22}, "modes_that_carry_the_most_heat": [{"branch": 1, "at": "q = (1/9, 0, 0)", "equivalent_wavevectors": 6, "frequency_cm-1": 24, "speed_km_per_s": 2.8, "lifetime_ps": 26, "percent_of_heat": 6.4}, {"branch": 3, "at": "q = (1/9, 0, 1/5)", "equivalent_wavevectors": 12, "frequency_cm-1": 53, "speed_km_per_s": 5.2, "lifetime_ps": 4.5, "percent_of_heat": 6.1}, {"branch": 1, "at": "q = (1/9, 0, 1/5)", "equivalent_wavevectors": 12, "frequency_cm-1": 29, "speed_km_per_s": 2.8, "lifetime_ps": 14, "percent_of_heat": 5.4}, {"branch": 2, "at": "q = (1/9, 0, 1/5)", "equivalent_wavevectors": 12, "frequency_cm-1": 33, "speed_km_per_s": 3.3, "lifetime_ps": 9.1, "percent_of_heat": 4.9}, {"branch": 3, "at": "q = (1/9, 0, 0)", "equivalent_wavevectors": 6, "frequency_cm-1": 49, "speed_km_per_s": 5.6, "lifetime_ps": 4.6, "percent_of_heat": 4.4}, {"branch": 3, "at": "q = (0, 0, 1/5)", "equivalent_wavevectors": 2, "frequency_cm-1": 24, "speed_km_per_s": 4.5, "lifetime_ps": 32, "percent_of_heat": 4.0}, {"branch": 2, "at": "q = (1/9, 0, 0)", "equivalent_wavevectors": 6, "frequency_cm-1": 30, "speed_km_per_s": 3.5, "lifetime_ps": 11, "percent_of_heat": 4.0}, {"branch": 5, "at": "q = (1/9, 0, 2/5)", "equivalent_wavevectors": 12, "frequency_cm-1": 64, "speed_km_per_s": 4.4, "lifetime_ps": 4.5, "percent_of_heat": 3.3}], "heat_capacity_weighted_anharmonic_linewidth_percent_of_frequency": 5.2, "that_linewidth_without_four_phonon_scattering_percent": 3.4, "cubic_forces_at_classical_thermal_displacements_percent_of_harmonic": 20, "four_phonon_percent_of_heat_carrying_phonons_scattering": 12, "tunnelling_percent_of_conductivity": 16}, "ground_state": {"method": "r²SCAN", "program": "dft", "energy_above_hull_meV_per_atom": 0, "magnetic_order": "none"}, "notes_on_the_results": {"notes": ["The conductivity would be 16% higher without four-phonon scattering, and unchanged in the relaxation-time approximation.", "Our own correction for the longest sound waves, which phono3py's mesh samples poorly, gives 13% of the conductivity.", "Tunnelling isn't calculated again for the mean values without four-phonon scattering, with one isotope of each element and in grains, but is held at 0.25 W/(m K).", "By the fitted force constants, the lowest optical mode at Γ is 62 cm⁻¹, moving the atoms mostly perpendicular to c, with 80% of its kinetic energy on Sr (46% on Sr2 and 34% on Sr1) and 16% on O; and the lowest mode of the waves that double the cell, at A, is 38 cm⁻¹, moving the atoms mostly perpendicular to c, with 76% of its kinetic energy on Sr (50% on Sr2 and 26% on Sr1) and 14% on O. Under 40 cm⁻¹ the fit can be off by tens of cm⁻¹, and can hide a weak instability.", "At 600 K its phonons are strongly damped. Heat then also shifts their frequencies, which is left out, and can change the value by a third or more.", "A separate calculation of its harmonic spectrum, by frozen waves, found no imaginary mode at its own wavevectors."]}, "run_times": {"this_property": ["Drawing of randomly displaced supercells: 1 s on 4 vCPUs (AMD EPYC).", "r²SCAN single point, 40 runs: from 8 s (64 atoms, 4 k-points) to 27 s (80 atoms, 2×2×2 k-mesh) on 16 vCPUs (AMD EPYC), summing to 8.2 min.", "r²SCAN single point, 18 runs: from 11 s (48 atoms, 4 k-points) to 26 s (64 atoms, 3 k-points) on 4 vCPUs (AMD EPYC), summing to 5.3 min.", "r²SCAN DFPT permittivity and Born charges with their ground state (16 atoms, 75 k-points, further k-points of its own for the field's response): 12 s on 16 vCPUs (AMD EPYC).", "phono3py and FourPhonon, phonon Boltzmann transport with three-phonon scattering and randomly sampled four-phonon processes, after a fit of force constants to given forces (16 atoms, 405 three-phonon q-points): 99 s on 16 vCPUs (AMD EPYC).", "Together these used 3.0 vCPU-hours."]}}